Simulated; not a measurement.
{"what": "Modifying a surface, as before an etch: O replaced by 2 Cl, on a rearranged form of bare anatase TiO₂(001)", "coverage": "2 exchanges in the cell, which is 1.6 per nm², or 2/9 for each (1×1) cell of the unreconstructed face", "series": "The coverage changes, through 1, 2, 4, 7 and 9 in the cell.", "method": "Plane-wave PAW DFT in our DFT code, with a smooth cutoff centred on 570 eV, a Γ-centred 2×2 mesh, a dipole correction, and Gaussian smearing of 0.02 eV, extrapolated to zero. Slabs and gases were relaxed in r²SCAN+rVV10. RPBE, rev-vdW-DF2 and HSE06 are single points on the r²SCAN+rVV10 structures and lattice, and of those only rev-vdW-DF2 has dispersion. The cell keeps the untreated lattice, so a modified layer can be strained. Energies have no zero-point, thermal or spin–orbit terms, and none is a barrier. Each slab's energy had a search for lower electronic states, spin-polarised ones included (a lighter one in HSE06). Each gas is the lowest of a few shapes, in each functional's own lowest spin, which needn't be the measured ground state.", "starting_surface": "Ti₃₆O₇₂, over 128.3 Å². The slab was cut from the bulk crystal, with 4 trilayers, of which the lowest 2 are held. Its back is bare and relaxed. This slab is the plain cut, which leaves out any reconstruction of the real clean face. An adsorbate can open its strained Ti–O–Ti bridges. All that, and any count in its name, describes the surface as it was first made. A further search with nothing added, on learned potentials and then in DFT, found a rearranged form, which is the start here. Its energy against the first, in eV a cell, is -0.79 in r²SCAN+rVV10, -2.06 in RPBE and -0.95 in rev-vdW-DF2. Back bonds broken: 8 Ti–O. New ones: 3 Ti–O. Atoms other than H, N, O, S and halogens that lie over 1.2 Å from the first places that they best match: 2 Ti (up to 2.6 Å). Its top, from which heights count, lies 1.7 Å above the first form's. A real surface needn't have this form.", "search": "Basin hopping with short anneals, on the learned potentials PET-MAD-XS and PET-MAD-S (1.6), which have no spin, tried 4,963 structures, with the added atoms on the surface, in its bonds and beneath it. The lowest from a search that began on the surface as it was first made was a start and a candidate too. The lowest structures at a neighbouring coverage (after a further search) and with other added elements were also tried here, first on a learned potential. The surface's own atoms could move, but none was added or lost beyond the exchange, which fixes only the net composition. A structure didn't count if a molecule had come off, if two like added atoms had bonded, if one lay among the held atoms, or if it stood over 6 Å above the starting top. DFT calculated 18 of them and relaxed 10, with PET-MAD-S choosing the optimiser's steps. The lowest in this cell needn't be the real surface's form, nor one that it can reach.", "known_errors": "This surface's values haven't been checked against measurements. On elemental metals, r²SCAN+rVV10 overbound 14 measured adatoms by a mean 12% of their bonds (0.41 eV), and RPBE erred by 5%. Against nine measured enthalpies of reactions among main-group gases, the bare electronic energies were off by a mean 2% (0.16 eV) in r²SCAN+rVV10, 8% in RPBE, 5% in rev-vdW-DF2 and 2% in HSE06. Against four of tungsten's fluorides, which also lack spin–orbit coupling, r²SCAN+rVV10 overbound by a mean 7% (0.9 eV). Removal energies haven't been checked against measurements, and aren't etch rates. They can jump by several eV between coverages, with how well the hole heals. Of about 1,600 whose remaining atoms another calculation also reached, a fifth were over 10% lower with the rest in its lowest known form. RPBE's removal energies can be far below the others'. In one test each on Si, TiN and HfO₂, relaxing the slabs in RPBE at its own volume raised them by 1, 5 and 19% (up to 0.65 eV), which closed under a fifth of that difference. A second search, twice as hard and from another seed, ended over 0.05 eV a cell above or below the first in 3 of 78 plain overlayers, and in 33 of 76 rebuilt layers. Those 33 differed by a median 3% of the mean reaction energy (0.04 eV), and four by over 10%. On the same structures and one k-point, VASP differed from our DFT code by a mean 0.7% in both 173 reaction energies (0.01 eV) and 100 removal energies (0.03 eV). Lower structures can still have been missed. A rebuilt layer's shift of levels depends on the structure that its search ended in, which all the methods share. In 76 such layers a second search moved it by a mean 22% (0.24 eV) in r²SCAN+rVV10, and by up to 2 eV, with a change of sign. It moved 78 plain overlayers' shifts by a mean 4%, and seven of those by 0.05 to 0.5 eV.", "lowest_structure_in_r²SCAN+rVV10": "Back bonds broken in the cell, besides those of the atoms that were exchanged: 1. Added atoms that lie beneath a neighbour: 0. Atoms other than H, N, O, S and halogens that lie over 1.2 Å from the starting places that they best match: 1 Ti (up to 2.4 Å). New bonds among the surface's own atoms: 4 Ti–O.", "reaction_energies_eV (negative is downhill)": [{"reaction": "O(surface) + 2 HCl(g) → 2 Cl(surface) + H₂O(g)", "mean_from_the_starting_surface": {"r²SCAN+rVV10": -2.16, "RPBE": -1.0, "rev-vdW-DF2": -1.81, "HSE06": -1.74}, "methods_on_its_sign": "they agree", "mean_from_1_to_2_in_the_cell": {"r²SCAN+rVV10": -1.47, "RPBE": -1.01, "rev-vdW-DF2": -1.29, "HSE06": -1.35}}, {"reaction": "O(surface) + Cl₂(g) → 2 Cl(surface) + 1/2 O₂(g)", "mean_from_the_starting_surface": {"r²SCAN+rVV10": -1.6, "RPBE": -0.45, "rev-vdW-DF2": -1.11, "HSE06": -1.08}, "methods_on_its_sign": "they agree"}], "taking_off_an_atom": {"about": "The energy to take one atom of the surface into the gas, alone or with ligands from within 5 Å. PET-MAD-S ranked up to 12 unlike atoms that have enough within that reach, mostly with only their own and the nearest others, and DFT relaxed what the easiest of those left behind. That had no further search, so each value is an upper bound on its reaction's energy in this cell. A lone atom was taken from a modified site. Bonds and moves are net changes, since a like atom can drop into the hole. Only these products were tried.", "from_this_surface": [{"leaves_as": "TiCl₄(g)", "its_unpaired_electrons_in_r²SCAN+rVV10": 0, "energy_eV": {"r²SCAN+rVV10": 6.92, "RPBE": 4.18, "rev-vdW-DF2": 6.07, "HSE06": 5.87}, "methods_on_the_sign": "they agree", "bonds_cut": {"Ti–O": 4, "Ti–Cl": 5}, "net_bonds_gained_by_the_rest": {"Ti–O": 2}, "its_ligands": "It had 1 of its 4 ligands, and took 3 from other atoms.", "atoms_tried": 1, "largest_move_of_the_rest_Å": 1.24, "with_the_rest_in_its_lowest_known_form": {"about": "Another calculation reached a lower structure of the remaining atoms, by taking TiF₄ off the surface with O replaced by 2 F (2 in the cell), in another structure of that surface. Getting there from this one may take several hops, which weren't calculated.", "energy_eV": {"r²SCAN+rVV10": 6.81, "RPBE": 4.36, "rev-vdW-DF2": 6.01, "HSE06": 6.01}}}]}, "the_modified_layer": {"about": "All in r²SCAN+rVV10, as means over each group. For the surface's own atoms, two numbers are the values before and after the modification. Bonds are judged by distance. A back bond joins two of the starting surface's atoms, other than H and terminal groups, and counts as broken once it's 25% longer or another atom has gone into it. ICOHP (more negative for a stronger covalent bond, and not a bond energy) and the bond order ICOBI come from our DFT code's own, still provisional projection, and compare only between bonds of the same elements. Bader's charges are left out where their basins are in doubt. Löwdin's depend on the projection, and show only trends.", "added_atoms": [{"atoms": "2 Cl, bonded to 1 Ti", "height_over_those_Å": 1.75, "Bader_charge_e": -0.55, "Löwdin_charge_e": -0.3, "Cl–Ti": {"length_Å": 2.212, "ICOHP_eV": -4.82, "ICOBI": 1.01}}, {"atoms": "2 Cl, bonded to 2 Ti", "height_over_those_Å": 1.37, "Bader_charge_e": -0.63, "Löwdin_charge_e": -0.35, "Cl–Ti": {"length_Å": 2.523, "range_Å": [2.29, 2.74], "ICOHP_eV": -2.55, "ICOBI": 0.46}}], "lowest_and_highest_added_atom_over_the_starting_top_Å": [-1.02, 1.13], "mean_distance_to_the_nearest_like_added_atom_Å": {"Cl": 3.59}, "the_surface's_atoms": [{"atoms": "4 Ti, bonded to 1 Cl of the added atoms", "rise_Å": -0.37, "Bader_charge_e": [2.28, 2.26], "change_of_Löwdin_charge_e": -0.07, "back_bonds_an_atom": {"before": 4.5, "kept": 3.5, "broken": 0.2, "lost_in_the_exchange": 0.8, "new": {"O": 0.5}}, "kept_back_bonds": {"to": "O", "length_Å": [1.9, 1.879], "ICOHP_eV": [-5.08, -5.12], "ICOBI": [0.826, 0.812]}}, {"atoms": "1 Ti, bonded to 2 Cl of the added atoms", "rise_Å": 0.37, "Bader_charge_e": [2.26, 2.23], "change_of_Löwdin_charge_e": -0.11, "back_bonds_an_atom": {"before": 4.0, "kept": 3.0, "lost_in_the_exchange": 1.0}, "kept_back_bonds": {"to": "O", "length_Å": [1.846, 1.838], "ICOHP_eV": [-5.64, -5.64], "ICOBI": [0.92, 0.91]}}], "broken_back_bonds_in_the_cell": 1}, "levels_eV": {"about": "The edges are the highest filled and lowest empty levels on the mesh, from the vacuum over the top face. The whole slab's are often states of its untreated back, so the upper half's take only levels with a third or more of their weight above about the starting slab's middle, and can jump by 1 eV or more as a level crosses that share. They are a thin slab's, which may be surface states, and aren't the bulk's ionisation energy or electron affinity.", "edges": {"r²SCAN+rVV10": {"before": {"whole_slab": [-7.1, -4.71], "upper_half": [-7.31, -4.43]}, "after": {"whole_slab": [-7.95, -5.62], "upper_half": [-7.95, -5.62]}}, "HSE06": {"before": {"whole_slab": [-7.83, -4.29], "upper_half": [-8.03, -4.0]}, "after": {"whole_slab": [-8.56, -5.22], "upper_half": [-8.56, -5.22]}}}, "rise_of_the_vacuum_level_over_the_held_atoms'_potential": {"r²SCAN+rVV10": 0.89, "RPBE": 0.89, "rev-vdW-DF2": 0.82, "HSE06": 0.9}}, "other_structures": {"others_that_r²SCAN+rVV10_relaxed_to_within_0.01_to_0.2_eV_a_cell": 1, "some_with_other_sites_or_bonds (which needn't be the next lowest)": [{"r²SCAN+rVV10_energy_above_this_one_eV_a_cell": 0.13, "added_atoms": "2 Cl bonded to 1 Ti; 2 Cl bonded to 2 Ti. Broken bonds of the surface's own: 0. New ones: 3."}]}, "structure": {"about": "Relaxed in r²SCAN+rVV10, in Cartesian Å, and without its 81 deepest atoms.", "cell": [[11.325, 0.0, 0.0], [0.0, 11.325, 0.0], [0.0, 0.0, 28.0]], "added": ["Cl 10.12 6.48 12.98", "Cl 7.06 6.05 11.84", "Cl 11.25 3.20 11.23", "Cl 3.77 3.65 10.83"], "others": ["Ti 9.38 7.26 11.04", "O 8.11 8.59 10.92", "O 10.88 8.21 10.59", "O 7.48 0.14 10.35", "O 0.08 11.31 10.33", "O 7.62 3.49 10.18", "O 3.78 11.21 10.14", "O 3.77 7.62 10.08", "Ti 7.41 5.19 9.74", "Ti 7.60 9.79 9.69", "Ti 0.01 1.64 9.68", "O 9.10 6.10 9.63", "Ti 11.31 9.63 9.59", "Ti 3.76 1.55 9.57", "Ti 7.56 1.78 9.53", "Ti 3.80 9.38 9.51", "Ti 3.70 5.90 9.50", "O 5.71 9.44 9.27", "O 5.62 5.52 9.26", "O 1.89 1.82 9.25", "O 1.87 9.44 9.23", "O 1.95 5.58 9.21", "O 5.63 1.83 9.21", "O 9.46 1.72 9.21", "O 9.45 9.89 9.11"]}, "run_times": ["r²SCAN+rVV10 relaxation of the starting surface in our DFT code, with other functionals' single points, 2 runs (108 atoms): 575 to 1,186 s each on 16 vCPUs (AMD EPYC, AMD EPYC 9755).", "r²SCAN+rVV10 relaxations of a gas in our DFT code, with other functionals' single points, 5 runs (2 to 5 atoms): 93 to 800 s each on 8 vCPUs (AMD EPYC).", "relaxations with the treatment undone, on the learned potential PET-MAD-S (1.6): 127 s on 16 vCPUs (Intel Xeon 6975P-C).", "HSE06 single points in our DFT code, from r²SCAN+rVV10's states, 2 runs (108 to 110 atoms): 47 to 82 s each on one H100.", "basin hopping on the learned potentials PET-MAD-XS and PET-MAD-S (1.6), 4 runs (110 atoms): 1,022 to 1,566 s each on 16 vCPUs (AMD EPYC).", "r²SCAN+rVV10 relaxations of a coverage's candidates in our DFT code, with other functionals' single points, 2 runs (110 atoms): 1,034 to 4,625 s each on 16 vCPUs (AMD EPYC 9755, Intel Xeon Platinum 8488C).", "relaxations with a learned potential, and not DFT, 5 runs (110 atoms): 2 to 3 s each on one shared H100.", "r²SCAN+rVV10 relaxations of the surfaces that products leave behind, in our DFT code, with other functionals' single points (105 atoms): 1,259 s on 16 vCPUs (AMD EPYC 9755)."]}